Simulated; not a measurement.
{"formula": "YAg2GaS4", "space_group": "P1", "property": "point defect", "of": {"defect": "interstitial H"}, "method": {"name": "r²SCAN supercell at one k-point, searched from several starting structures in PBEsol, corrected for its size, and set against HSE06's band edges", "program": "VASP 6.6.1, with our DFT code for the band edges and the permittivity, and pydefect 0.10.1 for the correction", "known_error": "Hydrogen's levels were 0.07 eV from measured ones on average in eight semiconductors; formation energies were 0.5 eV off for Schottky and Frenkel pairs, nearly all in halides, and a like calculation of neutral oxygen vacancies was 0.8 eV off."}, "notes": ["Charges from +1 to −1 were calculated, in a supercell of 64 atoms whose images lie 12.2 Å apart. There, at one mean-value k-point, away from Γ, VASP relaxed twelve defect structures with PBEsol, and then, with r²SCAN, the best at each charge that the defect held. A relaxation stops, often at its first step in the second functional, once it is predicted to gain under 4 meV more in the first or 8 meV in the second, and that gain is counted. One that runs out of steps may have up to 50 meV left. The size correction (after Kumagai and Oba) uses a static permittivity of 10.6 to 13.5 by axis.", "H₂ is taken as no richer than at 1000 K and 1 bar, and all else is at 0 K. Steam and hydrogen's other gaseous compounds are counted only as solids at 0 K, so in a crystal that hydrogen reduces easily the true formation energy is higher.", "Only its likeliest places were calculated, so a lower one may have been missed. Only the nearest neighbours are listed, so longer bonds may be left out.", "The remaining notes are on the crystal's structure and ground state.", "r²SCAN puts Cu's and Ag's filled d levels too high, so such a compound's gap is typically 0.6 to 1.1 eV too narrow, and can close."], "values": {"host_band_gap_eV": 1.76, "stable_charges": [1, -1], "transition_levels": [{"charges": "+1/-1", "above_valence_band_eV": 1.27, "below_conduction_band_eV": 0.48}], "formation_energy_with_fermi_level_at_valence_band_top_eV": {"+1": 0.18, "-1": 2.73}, "formation_energy_with_fermi_level_in_mid_gap_eV": 1.06, "growth_for_these_energies": {"favours_the_defect": "most", "chemical_potentials_from_elements_at_0_K_eV": {"H": -0.71}, "in_equilibrium_with": ["H₂ gas at 1000 K and 1 bar"]}}, "structure": {"cell": {"a": 7.535, "b": 7.786, "c": 7.801, "alpha": 103.25, "beta": 109.99, "gamma": 112.96}, "sites": [["Ag", "1a", 0, 0, 0], ["Ag", "1a", 0.2212, 0.9388, 0.4368], ["Ag", "1a", 0.4782, 0.1818, 0.1636], ["Ag", "1a", 0.7244, 0.4127, 0.9578], ["Y", "1a", 0.3793, 0.5927, 0.9736], ["Y", "1a", 0.8565, 0.0787, 0.4417], ["Ga", "1a", 0.4332, 0.5495, 0.5205], ["Ga", "1a", 0.9695, 0.5799, 0.5732], ["S", "1a", 0.2873, 0.372, 0.1832], ["S", "1a", 0.3479, 0.3088, 0.6533], ["S", "1a", 0.3521, 0.7784, 0.6914], ["S", "1a", 0.4241, 0.8868, 0.2559], ["S", "1a", 0.812, 0.7776, 0.6268], ["S", "1a", 0.8255, 0.7899, 0.1558], ["S", "1a", 0.8793, 0.3556, 0.2738], ["S", "1a", 0.929, 0.3911, 0.7578]], "relaxed_in": "r²SCAN", "starting_structure": "a calculated one from the Alexandria database"}, "ground_state": {"method": "r²SCAN", "program": "our DFT code", "energy_above_hull_meV_per_atom": 92, "magnetic_order": "none"}, "notes_on_the_results": {"notes": ["Aligned by the mean electrostatic potential, HSE06's valence-band top lies 0.44 eV below r²SCAN's, and its conduction-band bottom 0.18 eV above r²SCAN's, whose gap is 1.14 eV with the supercell's settings. Unless it is said below, a deep level stays put while those edges move, so its depth changes by that edge's shift.", "The level (+1/−1) takes more than one electron at once (negative U), and there the charge 0 lies 0.45 eV higher by a hydrogen-like estimate.", "At a charge of +1, it has 1 S at 1.40 Å, and one Ag atom has moved 0.7 Å away from it. At a charge of −1, it has 2 Ag at 1.76 to 2.13 Å and 1 Y at 2.31 Å, and one S atom has moved 0.9 Å away from it."]}, "run_times": {"this_property": ["Our DFT code, r²SCAN single point (16 atoms, 3×3×3 k-mesh): 25 s on 4 vCPUs (Intel Xeon).", "Our DFT code, HSE06 single point (16 atoms, 48 k-points): 3.5 min on 32 vCPUs (Intel Xeon).", "Our DFT code, r²SCAN single point with band energies (16 atoms, 4×4×4 k-mesh, bands at 4 k-points): 21 s on 16 vCPUs (Intel Xeon).", "Our DFT code, r²SCAN DFPT Γ-point phonons, permittivity and Born charges with their ground state (16 atoms, 4×4×4 k-mesh, further k-points of its own for the field's response): 5.7 min on 16 vCPUs (Intel Xeon).", "pydefect, finite-size charge corrections, 18 runs: 2 to 3 s each on 4 vCPUs, summing to 41 s.", "Its runs, timed or not, include those on the perfect crystal, and any on an element, but not those behind its hull of competing phases."]}}